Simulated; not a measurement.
{"material": "Ti(0001) on TaB(101) (CrB structure)", "family": "metal films on ceramics with which they would react", "design": {"metal": "Ti(0001)", "substrate": "TaB(101)"}, "interface": "Ti(0001) on TaB(101) (CrB structure)", "metal_structure": "hcp", "model": "A clean film on a clean face, at 0 K. It is strained to a common cell with at least six of its atoms to a layer, and never to a smaller one or a multiple of that, even where the two lattices match, so it usually meets the face at many different sites. The work of adhesion is the work to part them, or twice the metal's surface energy if that is less. The contact angle follows from it by the Young–Dupré equation.", "method": "r²SCAN+rVV10 with PAW at 450 eV, in the DFT code. The learned potential PET-MAD searched for the face's reconstruction and the film's placing, and DFT relaxed the lowest that it found, with the ceramic's lower half held and the film's outer layers rigid. There is no dipole correction. Each material's crystal and surface energy, and an insulator's band edges, were calculated once beforehand, and aren't among this design's timed runs.", "check_against_measurements": {"summary": "This method failed its check. On 45 pairs that would react, changes in the work of adhesion were 1.3 J/m² from those of liquid drops, mostly read at second hand, where 0.45 was allowed and predicting none gives 0.94. Under half of the large changes had the right sign. The drops' works were divided by 0.78, for temperature. A real drop lies on the products of its reaction, while this film lies on the unreacted crystal. The angle was not scored, and the height and any barrier are unchecked.", "properties": {}}, "caution": "Some of these results are doubtful; see the notes after them.", "work_of_adhesion_J_per_m2": 4.81, "work_to_part_J_per_m2": 4.97, "work_to_part_before_sides_relax_J_per_m2": 6.07, "work_to_part_by_PET_MAD_J_per_m2": 4.79, "given_back_as_sides_relax_J_per_m2": {"film": 0.9, "ceramic": 0.2}, "contact_angle_degrees": 0, "metal_surface_energy_J_per_m2": 2.4, "ceramic_surface_energy_mean_of_both_faces_J_per_m2": 3.74, "first_layer_above_highest_ceramic_atom_angstrom": 1.7, "first_layer_to_nearest_ceramic_atom": {"Ti–Ta": {"least_angstrom": 2.71, "mean_angstrom": 2.84, "film_atoms": 16, "film_atoms_near_the_least": 16, "near_means_within_angstrom": 0.35}, "Ti–B": {"least_angstrom": 2.26, "mean_angstrom": 2.41, "film_atoms": 16, "film_atoms_near_the_least": 15, "near_means_within_angstrom": 0.35}}, "in_the_top_angstrom_of_a_cell_of_the_bare_face": "4 B and 2 Ta", "area_angstrom2": 118.1, "film_principal_strains": [0.0689, -0.07], "angle_as_laid_between_film_shortest_in_plane_bond_and_face_shortest_repeat_degrees": 20.9, "k_mesh": [3, 2, 1], "crystals": ["TaB is indexed in Cmcm, with a = 3.272 Å, b = 8.666 Å, c = 3.150 Å, as DFT relaxed it. It started from the Crystallography Open Database's entry 2310099, which PET-MAD relaxed first."], "structure_relaxed_by_PET_MAD": {"cell_angstrom": [[4.542, 8.666, 0.0], [-9.084, 8.666, 0.0], [0.0, 0.0, 27.81]], "elements": ["Ta", "Ta", "Ta", "Ta", "Ta", "Ta", "B", "B", "B", "B", "B", "B", "Ta", "Ta", "Ta", "Ta", "Ta", "Ta", "B", "B", "B", "B", "B", "B", "Ta", "Ta", "Ta", "B", "B", "B", "Ta", "Ta", "Ta", "B", "B", "B", "Ta", "Ta", "Ta", "Ta", "Ta", "Ta", "B", "B", "B", "B", "B", "B", "Ta", "Ta", "Ta", "Ta", "Ta", "Ta", "B", "B", "B", "B", "B", "B", "Ta", "Ta", "Ta", "Ta", "Ta", "Ta", "B", "B", "B", "B", "B", "B", "Ta", "Ta", "Ta", "Ta", "Ta", "Ta", "B", "B", "B", "B", "B", "B", "Ta", "Ta", "Ta", "Ta", "Ta", "Ta", "B", "B", "B", "B", "B", "B", "Ti", "Ti", "Ti", "Ti", "Ti", "Ti", "Ti", "Ti", "Ti", "Ti", "Ti", "Ti", "Ti", "Ti", "Ti", "Ti", "Ti", "Ti", "Ti", "Ti", "Ti", "Ti", "Ti", "Ti", "Ti", "Ti", "Ti", "Ti", "Ti", "Ti", "Ti", "Ti", "Ti", "Ti", "Ti", "Ti", "Ti", "Ti", "Ti", "Ti", "Ti", "Ti", "Ti", "Ti", "Ti", "Ti", "Ti", "Ti", "Ti", "Ti", "Ti", "Ti", "Ti", "Ti", "Ti", "Ti", "Ti", "Ti", "Ti", "Ti", "Ti", "Ti", "Ti", "Ti"], "positions_angstrom": [[-3.892, 14.273, 5.518], [0.65, 5.607, 5.518], [-3.892, 5.607, 5.518], [-6.163, 7.39, 5.521], [2.921, 7.39, 5.521], [-1.621, 7.39, 5.521], [-8.414, 8.063, 5.5], [0.67, 8.063, 5.5], [-3.872, 8.063, 5.5], [-1.601, 13.6, 5.5], [-6.143, 13.6, 5.5], [-1.601, 4.934, 5.5], [-2.706, 9.889, 6.586], [-7.248, 9.889, 6.586], [1.836, 9.889, 6.586], [-0.435, 11.776, 6.587], [-4.977, 11.776, 6.587], [-0.435, 3.11, 6.587], [-2.694, 12.409, 6.371], [1.848, 3.743, 6.371], [-2.694, 3.743, 6.371], [-0.422, 9.255, 6.371], [-4.965, 9.255, 6.371], [-0.422, 0.589, 6.371], [-3.816, 16.059, 7.738], [0.726, 7.393, 7.738], [-3.816, 7.393, 7.738], [-3.822, 13.532, 7.72], [0.72, 4.866, 7.72], [-3.822, 4.866, 7.72], [-1.546, 14.272, 7.738], [-6.088, 14.272, 7.738], [-1.546, 5.606, 7.738], [-6.093, 8.133, 7.721], [2.991, 8.133, 7.721], [-1.551, 8.133, 7.721], [-0.374, 9.928, 8.835], [-4.916, 9.928, 8.835], [-0.374, 1.262, 8.835], [-2.645, 11.738, 8.835], [-7.187, 11.738, 8.835], [-2.645, 3.072, 8.835], [-0.374, 12.478, 8.835], [-4.916, 12.478, 8.835], [-0.374, 3.812, 8.835], [-2.645, 9.188, 8.835], [-7.187, 9.188, 8.835], [1.897, 9.188, 8.835], [-3.751, 14.263, 10.014], [0.792, 5.588, 9.994], [-3.752, 5.607, 10.012], [-6.019, 7.407, 10.022], [3.063, 7.394, 9.996], [-1.479, 7.413, 10.008], [-8.291, 8.132, 10.011], [0.792, 8.142, 9.988], [-3.75, 8.142, 10.029], [-1.479, 13.537, 10.021], [-6.019, 13.521, 10.012], [-1.48, 4.859, 9.989], [-2.563, 9.927, 11.127], [-7.11, 9.916, 11.111], [1.971, 9.932, 11.058], [-0.282, 11.764, 11.121], [-4.836, 11.742, 11.117], [-0.301, 3.052, 11.066], [-2.562, 12.499, 11.119], [1.975, 3.807, 11.101], [-2.56, 3.828, 11.088], [-0.297, 9.192, 11.094], [-4.834, 9.181, 11.139], [-0.295, 0.502, 11.096], [-1.388, 14.265, 12.358], [-5.968, 14.232, 12.342], [-1.394, 5.6, 12.256], [-3.692, 16.08, 12.338], [0.853, 7.401, 12.254], [-3.647, 7.424, 12.377], [-5.951, 8.153, 12.316], [3.129, 8.133, 12.239], [-1.373, 8.169, 12.305], [-3.678, 13.517, 12.297], [0.853, 4.818, 12.244], [-3.638, 4.875, 12.306], [-0.154, 9.962, 13.317], [-4.747, 9.947, 13.38], [-0.233, 1.244, 13.332], [-2.439, 11.739, 13.34], [-7.052, 11.71, 13.322], [-2.422, 3.059, 13.309], [-0.12, 12.494, 13.419], [-4.714, 12.444, 13.418], [-0.17, 3.726, 13.264], [-2.401, 9.224, 13.432], [-7.013, 9.246, 13.411], [2.096, 9.222, 13.222], [7.312, 16.033, 14.499], [4.246, 11.678, 15.514], [2.06, 9.665, 15.471], [5.129, 14.164, 14.52], [0.644, 11.752, 15.586], [2.798, 18.743, 15.572], [3.41, 16.207, 14.631], [1.196, 14.189, 14.594], [-1.363, 13.425, 15.402], [0.825, 16.846, 15.338], [-1.541, 16.127, 14.592], [0.864, 22.919, 14.558], [0.444, 20.306, 15.623], [-2.112, 18.852, 15.627], [4.952, 8.286, 15.502], [7.456, 13.315, 15.389], [3.046, 8.722, 17.796], [5.457, 13.067, 17.632], [2.644, 11.447, 17.74], [5.396, 15.727, 17.116], [2.927, 14.112, 17.13], [-0.107, 12.494, 17.873], [4.816, 18.4, 17.681], [2.4, 16.706, 17.578], [0.03, 15.113, 17.421], [2.1, 19.552, 17.87], [-0.284, 17.94, 17.607], [-2.57, 16.285, 17.377], [1.484, 22.281, 17.547], [-1.013, 20.635, 17.797], [5.466, 10.212, 17.752], [8.163, 14.902, 17.472], [6.693, 15.905, 19.997], [4.422, 11.572, 19.997], [1.867, 9.947, 19.997], [4.138, 14.28, 19.997], [1.583, 12.656, 19.997], [3.57, 19.697, 19.997], [3.854, 16.989, 19.997], [1.299, 15.364, 19.997], [-1.256, 13.739, 19.997], [1.016, 18.072, 19.997], [-1.539, 16.447, 19.997], [0.448, 23.488, 19.997], [0.732, 20.78, 19.997], [-1.823, 19.155, 19.997], [4.706, 8.864, 19.997], [6.977, 13.197, 19.997], [2.908, 8.684, 22.31], [5.179, 13.017, 22.31], [2.624, 11.392, 22.31], [4.895, 15.725, 22.31], [2.34, 14.1, 22.31], [-0.215, 12.475, 22.31], [4.611, 18.433, 22.31], [2.056, 16.808, 22.31], [-0.498, 15.183, 22.31], [1.773, 19.516, 22.31], [-0.782, 17.891, 22.31], [-3.337, 16.266, 22.31], [1.489, 22.224, 22.31], [-1.066, 20.6, 22.31], [5.463, 10.308, 22.31], [7.734, 14.642, 22.31]]}, "structure_relaxed_by_DFT": {"cell_angstrom": [[4.542, 8.666, 0.0], [-9.084, 8.666, 0.0], [0.0, 0.0, 27.81]], "elements": ["Ta", "Ta", "Ta", "Ta", "Ta", "Ta", "B", "B", "B", "B", "B", "B", "Ta", "Ta", "Ta", "Ta", "Ta", "Ta", "B", "B", "B", "B", "B", "B", "Ta", "Ta", "Ta", "B", "B", "B", "Ta", "Ta", "Ta", "B", "B", "B", "Ta", "Ta", "Ta", "Ta", "Ta", "Ta", "B", "B", "B", "B", "B", "B", "Ta", "Ta", "Ta", "Ta", "Ta", "Ta", "B", "B", "B", "B", "B", "B", "Ta", "Ta", "Ta", "Ta", "Ta", "Ta", "B", "B", "B", "B", "B", "B", "Ta", "Ta", "Ta", "Ta", "Ta", "Ta", "B", "B", "B", "B", "B", "B", "Ta", "Ta", "Ta", "Ta", "Ta", "Ta", "B", "B", "B", "B", "B", "B", "Ti", "Ti", "Ti", "Ti", "Ti", "Ti", "Ti", "Ti", "Ti", "Ti", "Ti", "Ti", "Ti", "Ti", "Ti", "Ti", "Ti", "Ti", "Ti", "Ti", "Ti", "Ti", "Ti", "Ti", "Ti", "Ti", "Ti", "Ti", "Ti", "Ti", "Ti", "Ti", "Ti", "Ti", "Ti", "Ti", "Ti", "Ti", "Ti", "Ti", "Ti", "Ti", "Ti", "Ti", "Ti", "Ti", "Ti", "Ti", "Ti", "Ti", "Ti", "Ti", "Ti", "Ti", "Ti", "Ti", "Ti", "Ti", "Ti", "Ti", "Ti", "Ti", "Ti", "Ti"], "positions_angstrom": [[-3.892, 14.273, 5.518], [0.65, 5.607, 5.518], [-3.892, 5.607, 5.518], [-6.163, 7.39, 5.521], [2.921, 7.39, 5.521], [-1.621, 7.39, 5.521], [-8.414, 8.063, 5.5], [0.67, 8.063, 5.5], [-3.872, 8.063, 5.5], [-1.601, 13.6, 5.5], [-6.143, 13.6, 5.5], [-1.601, 4.934, 5.5], [-2.706, 9.889, 6.586], [-7.248, 9.889, 6.586], [1.836, 9.889, 6.586], [-0.435, 11.776, 6.587], [-4.977, 11.776, 6.587], [-0.435, 3.11, 6.587], [-2.694, 12.409, 6.371], [1.848, 3.743, 6.371], [-2.694, 3.743, 6.371], [-0.422, 9.255, 6.371], [-4.965, 9.255, 6.371], [-0.422, 0.589, 6.371], [-3.816, 16.059, 7.738], [0.726, 7.393, 7.738], [-3.816, 7.393, 7.738], [-3.822, 13.532, 7.72], [0.72, 4.866, 7.72], [-3.822, 4.866, 7.72], [-1.546, 14.272, 7.738], [-6.088, 14.272, 7.738], [-1.546, 5.606, 7.738], [-6.093, 8.133, 7.721], [2.991, 8.133, 7.721], [-1.551, 8.133, 7.721], [-0.374, 9.928, 8.835], [-4.916, 9.928, 8.835], [-0.374, 1.262, 8.835], [-2.645, 11.738, 8.835], [-7.187, 11.738, 8.835], [-2.645, 3.072, 8.835], [-0.374, 12.478, 8.835], [-4.916, 12.478, 8.835], [-0.374, 3.812, 8.835], [-2.645, 9.188, 8.835], [-7.187, 9.188, 8.835], [1.897, 9.188, 8.835], [-3.751, 14.262, 10.013], [0.795, 5.589, 9.992], [-3.749, 5.605, 10.012], [-6.02, 7.406, 10.016], [3.057, 7.396, 9.992], [-1.476, 7.411, 10.009], [-8.291, 8.131, 10.013], [0.791, 8.146, 9.992], [-3.749, 8.141, 10.03], [-1.478, 13.54, 10.026], [-6.016, 13.521, 10.012], [-1.477, 4.857, 9.994], [-2.553, 9.93, 11.12], [-7.101, 9.919, 11.104], [1.981, 9.934, 11.053], [-0.27, 11.761, 11.116], [-4.828, 11.737, 11.111], [-0.294, 3.054, 11.061], [-2.551, 12.504, 11.112], [1.989, 3.807, 11.092], [-2.551, 3.829, 11.089], [-0.286, 9.19, 11.093], [-4.825, 9.18, 11.134], [-0.28, 0.503, 11.084], [-1.396, 14.267, 12.348], [-5.968, 14.237, 12.326], [-1.384, 5.599, 12.262], [-3.696, 16.077, 12.322], [0.864, 7.406, 12.258], [-3.654, 7.418, 12.355], [-5.948, 8.139, 12.317], [3.133, 8.131, 12.24], [-1.365, 8.155, 12.306], [-3.673, 13.534, 12.308], [0.862, 4.826, 12.247], [-3.634, 4.888, 12.309], [-0.145, 9.956, 13.306], [-4.744, 9.95, 13.358], [-0.234, 1.266, 13.29], [-2.445, 11.726, 13.307], [-7.05, 11.704, 13.292], [-2.423, 3.071, 13.306], [-0.128, 12.514, 13.414], [-4.715, 12.466, 13.417], [-0.17, 3.721, 13.258], [-2.395, 9.209, 13.421], [-7.018, 9.221, 13.414], [2.11, 9.228, 13.208], [7.355, 16.038, 14.478], [4.196, 11.686, 15.474], [2.007, 9.654, 15.429], [5.155, 14.165, 14.495], [0.626, 11.749, 15.57], [2.755, 18.755, 15.546], [3.409, 16.215, 14.612], [1.141, 14.209, 14.586], [-1.398, 13.391, 15.365], [0.85, 16.854, 15.277], [-1.503, 16.128, 14.574], [0.849, 22.939, 14.559], [0.443, 20.334, 15.62], [-2.112, 18.854, 15.599], [4.997, 8.322, 15.373], [7.418, 13.319, 15.322], [3.038, 8.711, 17.702], [5.388, 13.007, 17.591], [2.631, 11.466, 17.672], [5.435, 15.648, 17.172], [2.907, 14.174, 17.141], [-0.054, 12.534, 17.792], [4.809, 18.387, 17.616], [2.366, 16.758, 17.57], [-0.021, 15.193, 17.382], [2.123, 19.624, 17.804], [-0.252, 17.988, 17.48], [-2.612, 16.303, 17.304], [1.486, 22.311, 17.505], [-1.035, 20.626, 17.724], [5.459, 10.206, 17.696], [8.166, 14.888, 17.414], [6.683, 15.869, 19.913], [4.412, 11.536, 19.913], [1.857, 9.911, 19.913], [4.128, 14.244, 19.913], [1.573, 12.619, 19.913], [3.56, 19.66, 19.913], [3.844, 16.952, 19.913], [1.289, 15.327, 19.913], [-1.266, 13.702, 19.913], [1.005, 18.036, 19.913], [-1.55, 16.411, 19.913], [0.437, 23.452, 19.913], [0.721, 20.744, 19.913], [-1.834, 19.119, 19.913], [4.696, 8.828, 19.913], [6.967, 13.161, 19.913], [2.898, 8.647, 22.226], [5.169, 12.98, 22.226], [2.614, 11.355, 22.226], [4.885, 15.688, 22.226], [2.33, 14.064, 22.226], [-0.225, 12.438, 22.226], [4.601, 18.397, 22.226], [2.046, 16.772, 22.226], [-0.509, 15.147, 22.226], [1.762, 19.48, 22.226], [-0.793, 17.855, 22.226], [-3.348, 16.23, 22.226], [1.478, 22.188, 22.226], [-1.077, 20.563, 22.226], [5.453, 10.272, 22.226], [7.724, 14.605, 22.226]]}, "work_of_adhesion_is_capped": "The calculated work to part is larger than the metal's own work of cohesion, so the work of adhesion is the latter. The work to part is the interface's, and a margin of under about 0.1 J/m² doesn't settle which would break first.", "notes_on_the_results": {"warnings": ["The first layer's atoms have moved sideways against one another by 0.7 Å in rms, so that layer has turned or rearranged under the rest of the film, and the results are for that structure. In PET-MAD this placing takes 4.79 J/m² to part, against a median of 4.79 for all 16.", "By PET-MAD's energies of known phases, these two would react, by 0.04 eV an atom. This is their contact before any new phase has grown."]}, "run_times": ["search of a film's placings with PET-MAD (160 atoms): 92 s on 16 vCPUs (Intel Xeon).", "r²SCAN+rVV10 relaxation of a slab, 6 runs (64 to 160 atoms): 67 to 1,549 s each on 16 vCPUs (AMD EPYC, Intel Xeon)."]}